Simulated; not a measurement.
{"series": "the reactions of one O vacancy (at O267, a vacancy of O) in a stack of Al-doped HfO₂/SiO₂ on Si(001), by the reagent", "what_changes": "the reagent", "about": "These values are gathered from the members' own records, and the series may have further members that aren't given here. A pair of members is compared in the methods that have both. The methods disagree on it if two put it in opposite orders, each by more than any stated margin, and it's otherwise too close to tell if one is within that margin. Signs are counted likewise. A percentage is null where the mean size is within the margin. Agreement between methods doesn't show that they're right.", "quantities": [{"quantity": "the barrier from the start, in eV", "methods_and_checks": ["Plane-wave PAW DFT, with waves that fade out about a cutoff of 510 eV and end at 561, the one k-point (¼, ¼, ¼) and 0.01 eV of Gaussian smearing. A learned potential proposed each route, and r²SCAN and HSE06 each relaxed its ends and its elastic band, unless a member's note says otherwise. The other hybrids are single points on HSE06's path, and the other functionals on r²SCAN's. Each member has its own lowest route, so the partner atoms can differ, as well as what the series changes. A route has a start and an end. Each is this route's own local minimum, with the reactants or the products side by side, and their lowest form can lie well under it. A site alone was relaxed once from the clean stack's structure, with no search for lower forms. Against 10 measured activation energies of H₂'s reaction with dangling bonds and of the H's loss, with zero-point terms, HSE06 was 0.35 eV off on average (16% of their size). That missed our marks, but beat predicting no change between like cases. The others' mean misses were: HISS 0.36 eV (17%), r²SCAN 0.39 eV (18%). At the Si and Ge of a channel, its barriers counted from H₂ in the gas were on average 0.33 eV too low (21%), and its energies to free an H atom 0.48 eV too high (18%). Some of the measured barriers count from H₂ dissolved in the oxide, which could move that first error by 0.1 eV (6%) either way. Those are all in Si, SiGe, SiC or SiO₂, and no other material's, passivant's or step's energy was checked."], "members": [{"member": "HF", "note": "The step is Si–Si + HF → Si–F + H–Si. In HSE06 and r²SCAN an atom over 5 Å away moves by over 0.4 Å between the ends, so the energies may include a change in the stack itself. The two paths differ in whether O152–Hf188 changes, so some of the functionals' spread may come from that.", "HSE06": 0.83, "HISS": 0.94, "r²SCAN": 0.79, "r²SCAN+rVV10": 0.78, "RPBE": 0.86}, {"member": "H₂", "note": "The step is Si–Si + H₂ → Si–H + H–Si. In HSE06 the program warned that an end may lie above its minimum, which would make the barrier from it too low. In HSE06 and r²SCAN an atom over 5 Å away moves by over 0.4 Å between the ends, so the energies may include a change in the stack itself. In HSE06 the path passes a well of at least 0.43 eV, so it is more than one step, and only one of its tops was climbed. In HSE06 the path dips at least 0.16 eV under its end on that side of the top, so the barrier from that dip is higher.", "HSE06": 2.65, "HISS": 2.87, "r²SCAN": 2.64, "r²SCAN+rVV10": 2.63, "RPBE": 2.66}, {"member": "H₂O", "note": "The step is Si–Si + H₂O → Si–OH + H–Si. In HSE06 and r²SCAN the program warned that an end may lie above its minimum, which would make the barrier from it too low. In HSE06 an atom over 5 Å away moves by over 0.4 Å between the ends, so the energies may include a change in the stack itself. The two paths differ in whether Hf151–O281 and Hf151–O247 change, so some of the functionals' spread may come from that.", "HSE06": 1.59, "HISS": 1.79, "r²SCAN": 1.56, "r²SCAN+rVV10": 1.56, "RPBE": 1.57}, {"member": "an H atom", "note": "The step is Si–Si + a free H atom → Si• + H–Si, or a bridge of H. In HSE06 and r²SCAN an atom over 5 Å away moves by over 0.4 Å between the ends, so the energies may include a change in the stack itself. In r²SCAN the start lies under 0.03 eV below the top, and so is hardly a minimum. The two paths differ in whether O124–Hf218 changes, so some of the functionals' spread may come from that.", "HSE06": 0.04, "HISS": 0.05, "LC-ωPBE": 0.05, "r²SCAN": 0.03, "r²SCAN+rVV10": 0.03, "RPBE": 0.06}], "agreement": {"margin": 0.05, "all methods": {"on_each_member's_sign": {"agree": 3, "disagree": 0, "too_close_to_tell": 1}, "on_each_pair's_order": {"agree": 6, "disagree": 0}}, "HISS against HSE06": {"on_each_member's_sign": {"agree": 3, "disagree": 0, "too_close_to_tell": 1}, "on_each_pair's_order": {"agree": 6, "disagree": 0}, "mean_difference": 0.135, "mean_absolute_difference_as_percent_of_the_mean_size": 10.6, "mean_absolute_difference_in_changes_between_members_as_percent_of_their_mean_size": 8.4}, "r²SCAN against HSE06": {"on_each_member's_sign": {"agree": 3, "disagree": 0, "too_close_to_tell": 1}, "on_each_pair's_order": {"agree": 6, "disagree": 0}, "mean_difference": -0.0225, "mean_absolute_difference_as_percent_of_the_mean_size": 1.8, "mean_absolute_difference_in_changes_between_members_as_percent_of_their_mean_size": 1.3}, "r²SCAN+rVV10 against HSE06": {"on_each_member's_sign": {"agree": 3, "disagree": 0, "too_close_to_tell": 1}, "on_each_pair's_order": {"agree": 6, "disagree": 0}, "mean_difference": -0.0275, "mean_absolute_difference_as_percent_of_the_mean_size": 2.2, "mean_absolute_difference_in_changes_between_members_as_percent_of_their_mean_size": 1.5}, "RPBE against HSE06": {"on_each_member's_sign": {"agree": 3, "disagree": 0, "too_close_to_tell": 1}, "on_each_pair's_order": {"agree": 6, "disagree": 0}, "mean_difference": 0.01, "mean_absolute_difference_as_percent_of_the_mean_size": 1.6, "mean_absolute_difference_in_changes_between_members_as_percent_of_their_mean_size": 1.9}}}, {"quantity": "the reverse barrier, in eV", "methods_and_checks": ["Plane-wave PAW DFT, with waves that fade out about a cutoff of 510 eV and end at 561, the one k-point (¼, ¼, ¼) and 0.01 eV of Gaussian smearing. A learned potential proposed each route, and r²SCAN and HSE06 each relaxed its ends and its elastic band, unless a member's note says otherwise. The other hybrids are single points on HSE06's path, and the other functionals on r²SCAN's. Each member has its own lowest route, so the partner atoms can differ, as well as what the series changes. A route has a start and an end. Each is this route's own local minimum, with the reactants or the products side by side, and their lowest form can lie well under it. A site alone was relaxed once from the clean stack's structure, with no search for lower forms. Against 10 measured activation energies of H₂'s reaction with dangling bonds and of the H's loss, with zero-point terms, HSE06 was 0.35 eV off on average (16% of their size). That missed our marks, but beat predicting no change between like cases. The others' mean misses were: HISS 0.36 eV (17%), r²SCAN 0.39 eV (18%). At the Si and Ge of a channel, its barriers counted from H₂ in the gas were on average 0.33 eV too low (21%), and its energies to free an H atom 0.48 eV too high (18%). Some of the measured barriers count from H₂ dissolved in the oxide, which could move that first error by 0.1 eV (6%) either way. Those are all in Si, SiGe, SiC or SiO₂, and no other material's, passivant's or step's energy was checked."], "members": [{"member": "HF", "note": "The step is Si–Si + HF → Si–F + H–Si. In HSE06 and r²SCAN an atom over 5 Å away moves by over 0.4 Å between the ends, so the energies may include a change in the stack itself. The two paths differ in whether O152–Hf188 changes, so some of the functionals' spread may come from that.", "HSE06": 2.25, "HISS": 2.5, "r²SCAN": 2.28, "r²SCAN+rVV10": 2.25, "RPBE": 1.89}, {"member": "H₂", "note": "The step is Si–Si + H₂ → Si–H + H–Si. In HSE06 the program warned that an end may lie above its minimum, which would make the barrier from it too low. In HSE06 and r²SCAN an atom over 5 Å away moves by over 0.4 Å between the ends, so the energies may include a change in the stack itself. In HSE06 the path passes a well of at least 0.43 eV, so it is more than one step, and only one of its tops was climbed. In HSE06 the path dips at least 0.16 eV under its end on that side of the top, so the barrier from that dip is higher.", "HSE06": 2.83, "HISS": 3.17, "r²SCAN": 2.86, "r²SCAN+rVV10": 2.89, "RPBE": 2.48}, {"member": "H₂O", "note": "The step is Si–Si + H₂O → Si–OH + H–Si. In HSE06 and r²SCAN the program warned that an end may lie above its minimum, which would make the barrier from it too low. In HSE06 an atom over 5 Å away moves by over 0.4 Å between the ends, so the energies may include a change in the stack itself. The two paths differ in whether Hf151–O281 and Hf151–O247 change, so some of the functionals' spread may come from that.", "HSE06": 2.84, "HISS": 3.18, "r²SCAN": 2.86, "r²SCAN+rVV10": 2.86, "RPBE": 2.39}, {"member": "an H atom", "note": "The step is Si–Si + a free H atom → Si• + H–Si, or a bridge of H. In HSE06 and r²SCAN an atom over 5 Å away moves by over 0.4 Å between the ends, so the energies may include a change in the stack itself. In r²SCAN the start lies under 0.03 eV below the top, and so is hardly a minimum. The two paths differ in whether O124–Hf218 changes, so some of the functionals' spread may come from that.", "HSE06": 0.95, "HISS": 0.96, "LC-ωPBE": 0.93, "r²SCAN": 0.95, "r²SCAN+rVV10": 0.91, "RPBE": 0.8}], "agreement": {"margin": 0.05, "all methods": {"on_each_member's_sign": {"agree": 4, "disagree": 0}, "on_each_pair's_order": {"agree": 5, "disagree": 0, "too_close_to_tell": 1}}, "HISS against HSE06": {"on_each_member's_sign": {"agree": 4, "disagree": 0}, "on_each_pair's_order": {"agree": 5, "disagree": 0, "too_close_to_tell": 1}, "mean_difference": 0.235, "mean_absolute_difference_as_percent_of_the_mean_size": 10.6, "mean_absolute_difference_in_changes_between_members_as_percent_of_their_mean_size": 17.3}, "r²SCAN against HSE06": {"on_each_member's_sign": {"agree": 4, "disagree": 0}, "on_each_pair's_order": {"agree": 5, "disagree": 0, "too_close_to_tell": 1}, "mean_difference": 0.02, "mean_absolute_difference_as_percent_of_the_mean_size": 0.9, "mean_absolute_difference_in_changes_between_members_as_percent_of_their_mean_size": 1.6}, "r²SCAN+rVV10 against HSE06": {"on_each_member's_sign": {"agree": 4, "disagree": 0}, "on_each_pair's_order": {"agree": 5, "disagree": 0, "too_close_to_tell": 1}, "mean_difference": 0.01, "mean_absolute_difference_as_percent_of_the_mean_size": 1.4, "mean_absolute_difference_in_changes_between_members_as_percent_of_their_mean_size": 5.1}, "RPBE against HSE06": {"on_each_member's_sign": {"agree": 4, "disagree": 0}, "on_each_pair's_order": {"agree": 5, "disagree": 0, "too_close_to_tell": 1}, "mean_difference": -0.327, "mean_absolute_difference_as_percent_of_the_mean_size": 14.8, "mean_absolute_difference_in_changes_between_members_as_percent_of_their_mean_size": 14.6}}}, {"quantity": "the reaction energy, in eV", "methods_and_checks": ["Plane-wave PAW DFT, with waves that fade out about a cutoff of 510 eV and end at 561, the one k-point (¼, ¼, ¼) and 0.01 eV of Gaussian smearing. A learned potential proposed each route, and r²SCAN and HSE06 each relaxed its ends and its elastic band, unless a member's note says otherwise. The other hybrids are single points on HSE06's path, and the other functionals on r²SCAN's. Each member has its own lowest route, so the partner atoms can differ, as well as what the series changes. A route has a start and an end. Each is this route's own local minimum, with the reactants or the products side by side, and their lowest form can lie well under it. A site alone was relaxed once from the clean stack's structure, with no search for lower forms. Against 10 measured activation energies of H₂'s reaction with dangling bonds and of the H's loss, with zero-point terms, HSE06 was 0.35 eV off on average (16% of their size). That missed our marks, but beat predicting no change between like cases. The others' mean misses were: HISS 0.36 eV (17%), r²SCAN 0.39 eV (18%). At the Si and Ge of a channel, its barriers counted from H₂ in the gas were on average 0.33 eV too low (21%), and its energies to free an H atom 0.48 eV too high (18%). Some of the measured barriers count from H₂ dissolved in the oxide, which could move that first error by 0.1 eV (6%) either way. Those are all in Si, SiGe, SiC or SiO₂, and no other material's, passivant's or step's energy was checked."], "members": [{"member": "HF", "note": "The step is Si–Si + HF → Si–F + H–Si. In HSE06 and r²SCAN an atom over 5 Å away moves by over 0.4 Å between the ends, so the energies may include a change in the stack itself. The two paths differ in whether O152–Hf188 changes, so some of the functionals' spread may come from that.", "HSE06": -1.42, "HISS": -1.56, "r²SCAN": -1.5, "r²SCAN+rVV10": -1.46, "RPBE": -1.03}, {"member": "H₂", "note": "The step is Si–Si + H₂ → Si–H + H–Si. In HSE06 the program warned that an end may lie above its minimum, which would make the barrier from it too low. In HSE06 and r²SCAN an atom over 5 Å away moves by over 0.4 Å between the ends, so the energies may include a change in the stack itself. In HSE06 the path passes a well of at least 0.43 eV, so it is more than one step, and only one of its tops was climbed. In HSE06 the path dips at least 0.16 eV under its end on that side of the top, so the barrier from that dip is higher.", "HSE06": -0.18, "HISS": -0.3, "r²SCAN": -0.23, "r²SCAN+rVV10": -0.26, "RPBE": 0.18}, {"member": "H₂O", "note": "The step is Si–Si + H₂O → Si–OH + H–Si. In HSE06 and r²SCAN the program warned that an end may lie above its minimum, which would make the barrier from it too low. In HSE06 an atom over 5 Å away moves by over 0.4 Å between the ends, so the energies may include a change in the stack itself. The two paths differ in whether Hf151–O281 and Hf151–O247 change, so some of the functionals' spread may come from that.", "HSE06": -1.25, "HISS": -1.39, "r²SCAN": -1.3, "r²SCAN+rVV10": -1.3, "RPBE": -0.82}, {"member": "an H atom", "note": "The step is Si–Si + a free H atom → Si• + H–Si, or a bridge of H. In HSE06 and r²SCAN an atom over 5 Å away moves by over 0.4 Å between the ends, so the energies may include a change in the stack itself. In r²SCAN the start lies under 0.03 eV below the top, and so is hardly a minimum. The two paths differ in whether O124–Hf218 changes, so some of the functionals' spread may come from that.", "HSE06": -0.9, "HISS": -0.91, "LC-ωPBE": -0.88, "r²SCAN": -0.93, "r²SCAN+rVV10": -0.88, "RPBE": -0.73}], "agreement": {"margin": 0.05, "all methods": {"on_each_member's_sign": {"agree": 3, "disagree": 1}, "on_each_pair's_order": {"agree": 6, "disagree": 0}}, "HISS against HSE06": {"on_each_member's_sign": {"agree": 4, "disagree": 0}, "on_each_pair's_order": {"agree": 6, "disagree": 0}, "mean_difference": -0.103, "mean_absolute_difference_as_percent_of_the_mean_size": 10.9, "mean_absolute_difference_in_changes_between_members_as_percent_of_their_mean_size": 10.1}, "r²SCAN against HSE06": {"on_each_member's_sign": {"agree": 4, "disagree": 0}, "on_each_pair's_order": {"agree": 6, "disagree": 0}, "mean_difference": -0.0525, "mean_absolute_difference_as_percent_of_the_mean_size": 5.6, "mean_absolute_difference_in_changes_between_members_as_percent_of_their_mean_size": 3.7}, "r²SCAN+rVV10 against HSE06": {"on_each_member's_sign": {"agree": 4, "disagree": 0}, "on_each_pair's_order": {"agree": 6, "disagree": 0}, "mean_difference": -0.0375, "mean_absolute_difference_as_percent_of_the_mean_size": 5.1, "mean_absolute_difference_in_changes_between_members_as_percent_of_their_mean_size": 7.6}, "RPBE against HSE06": {"on_each_member's_sign": {"agree": 3, "disagree": 1}, "on_each_pair's_order": {"agree": 6, "disagree": 0}, "mean_difference": 0.338, "mean_absolute_difference_as_percent_of_the_mean_size": 36.0, "mean_absolute_difference_in_changes_between_members_as_percent_of_their_mean_size": 19.9}}}, {"quantity": "the top's height over the separated reactants, with the site neutral, any molecule in the gas and any carrier at the band edge of Si, in eV", "methods_and_checks": ["Plane-wave PAW DFT, with waves that fade out about a cutoff of 510 eV and end at 561, the one k-point (¼, ¼, ¼) and 0.01 eV of Gaussian smearing. A learned potential proposed each route, and r²SCAN and HSE06 each relaxed its ends and its elastic band, unless a member's note says otherwise. The other hybrids are single points on HSE06's path, and the other functionals on r²SCAN's. Each member has its own lowest route, so the partner atoms can differ, as well as what the series changes. A route has a start and an end. Each is this route's own local minimum, with the reactants or the products side by side, and their lowest form can lie well under it. A site alone was relaxed once from the clean stack's structure, with no search for lower forms. Against 10 measured activation energies of H₂'s reaction with dangling bonds and of the H's loss, with zero-point terms, HSE06 was 0.35 eV off on average (16% of their size). That missed our marks, but beat predicting no change between like cases. The others' mean misses were: HISS 0.36 eV (17%), r²SCAN 0.39 eV (18%). At the Si and Ge of a channel, its barriers counted from H₂ in the gas were on average 0.33 eV too low (21%), and its energies to free an H atom 0.48 eV too high (18%). Some of the measured barriers count from H₂ dissolved in the oxide, which could move that first error by 0.1 eV (6%) either way. Those are all in Si, SiGe, SiC or SiO₂, and no other material's, passivant's or step's energy was checked."], "members": [{"member": "HF", "note": "The step is Si–Si + HF → Si–F + H–Si. In HSE06 and r²SCAN an atom over 5 Å away moves by over 0.4 Å between the ends, so the energies may include a change in the stack itself. The two paths differ in whether O152–Hf188 changes, so some of the functionals' spread may come from that.", "HSE06": 0.85, "HISS": 0.91, "r²SCAN": 0.62, "r²SCAN+rVV10": 0.45, "RPBE": 1.22}, {"member": "H₂", "note": "The step is Si–Si + H₂ → Si–H + H–Si. In HSE06 the program warned that an end may lie above its minimum, which would make the barrier from it too low. In HSE06 and r²SCAN an atom over 5 Å away moves by over 0.4 Å between the ends, so the energies may include a change in the stack itself. In HSE06 the path passes a well of at least 0.43 eV, so it is more than one step, and only one of its tops was climbed. In HSE06 the path dips at least 0.16 eV under its end on that side of the top, so the barrier from that dip is higher.", "HSE06": 2.84, "HISS": 3.02, "r²SCAN": 2.77, "r²SCAN+rVV10": 2.66, "RPBE": 3.08}, {"member": "H₂O", "note": "The step is Si–Si + H₂O → Si–OH + H–Si. In HSE06 and r²SCAN the program warned that an end may lie above its minimum, which would make the barrier from it too low. In HSE06 an atom over 5 Å away moves by over 0.4 Å between the ends, so the energies may include a change in the stack itself. The two paths differ in whether Hf151–O281 and Hf151–O247 change, so some of the functionals' spread may come from that.", "HSE06": 1.87, "HISS": 1.99, "r²SCAN": 1.63, "r²SCAN+rVV10": 1.42, "RPBE": 2.32}, {"member": "an H atom", "note": "The step is Si–Si + a free H atom → Si• + H–Si, or a bridge of H. In HSE06 and r²SCAN an atom over 5 Å away moves by over 0.4 Å between the ends, so the energies may include a change in the stack itself. In r²SCAN the start lies under 0.03 eV below the top, and so is hardly a minimum. The two paths differ in whether O124–Hf218 changes, so some of the functionals' spread may come from that.", "HSE06": 0.17, "HISS": 0.15, "LC-ωPBE": 0.18, "r²SCAN": 0.01, "r²SCAN+rVV10": -0.07, "RPBE": 0.31}], "agreement": {"margin": 0.05, "all methods": {"on_each_member's_sign": {"agree": 3, "disagree": 1}, "on_each_pair's_order": {"agree": 6, "disagree": 0}}, "HISS against HSE06": {"on_each_member's_sign": {"agree": 4, "disagree": 0}, "on_each_pair's_order": {"agree": 6, "disagree": 0}, "mean_difference": 0.085, "mean_absolute_difference_as_percent_of_the_mean_size": 6.6, "mean_absolute_difference_in_changes_between_members_as_percent_of_their_mean_size": 7.3}, "r²SCAN against HSE06": {"on_each_member's_sign": {"agree": 3, "disagree": 0, "too_close_to_tell": 1}, "on_each_pair's_order": {"agree": 6, "disagree": 0}, "mean_difference": -0.175, "mean_absolute_difference_as_percent_of_the_mean_size": 12.2, "mean_absolute_difference_in_changes_between_members_as_percent_of_their_mean_size": 6.4}, "r²SCAN+rVV10 against HSE06": {"on_each_member's_sign": {"agree": 3, "disagree": 1}, "on_each_pair's_order": {"agree": 6, "disagree": 0}, "mean_difference": -0.317, "mean_absolute_difference_as_percent_of_the_mean_size": 22.2, "mean_absolute_difference_in_changes_between_members_as_percent_of_their_mean_size": 10.7}, "RPBE against HSE06": {"on_each_member's_sign": {"agree": 4, "disagree": 0}, "on_each_pair's_order": {"agree": 6, "disagree": 0}, "mean_difference": 0.3, "mean_absolute_difference_as_percent_of_the_mean_size": 20.9, "mean_absolute_difference_in_changes_between_members_as_percent_of_their_mean_size": 11.7}}}]}